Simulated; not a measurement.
{"formula": "Ba11Sr4", "space_group": "P4_2/mnm", "property": "magnetic ground state among collinear orders", "method": {"name": "r²SCAN", "program": "dft", "known_error": "On metals with no moment on V to Ni or in an f shell in our tests, it told rightly whether a magnet has a net moment or is an antiferromagnet in 4 of 7, gave moments to 7 of 18 that have no magnetic order, and made weak magnets' moments several times too large. Its competing phases and elements may have used any of our builds. Put on one zero, their energies agreed within 0.13 meV per atom in nine of ten, but about one magnetic run in fifty ended in another state."}, "notes": ["The moments are spins alone, and a site's is that within a sphere whose radius is about 0.4 of its atom's shortest bond.", "A label such as Ba2 counts that element's sites, in the structure's order."], "caution": "Some of these results are doubtful; see the notes after them.", "values": {"magnetic_order": "antiferromagnetic", "kind_of_order_is_decided_in_this_method": true, "net_moment_μB_per_formula_unit": 0.0}, "structure": {"cell": {"a": 15.519, "c": 8.137}, "sites": [["Ba", "2a", 0, 0, 0], ["Ba", "4f", 0.3983, 0.3983, 0], ["Ba", "8i", 0.061, 0.7357, 0], ["Ba", "8j", 0.1867, 0.1867, 0.2528], ["Sr", "8i", 0.1298, 0.4675, 0]], "relaxed_in": "r²SCAN", "starting_structure": "a calculated one from the Alexandria database"}, "ground_state": {"method": "r²SCAN", "program": "dft", "energy_above_hull_meV_per_atom": 46}, "notes_on_the_results": {"notes": ["By their coarse meshes of k-points, the list's energies can be several meV off.", "Spins are opposed in all of the Ba2–Ba2 pairs at 4.47 Å and in none of the Ba2–Ba3 pairs at 4.83 Å. The spins form (100) layers 2.3 to 3.2 Å apart, three up and three down. DFT often gives a metal weak moments that the real one lacks, so this one's may not be real.", "This is the lowest state found from eight collinear starts. The list's distances and energies, per magnetic atom, are from rougher runs with fewer k-points, on the structure relaxed from parallel spins. With the two compared states relaxed and with the full k-points, this state lies 5.3 meV per magnetic atom below the state whose large Ba spins are parallel. The list leaves out further states, from −8.4 up. The atoms that count as magnetic here are 4/11 of the Ba.", "In its magnetic order, a distortion strains the crystal by up to 0.4% and shifts atoms by up to 0.05 Å, which is averaged out in the structure that is given."]}}